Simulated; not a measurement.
{"formula": "RbCuHF6", "space_group": "P1", "property": "effective masses", "method": {"name": "r²SCAN without spin–orbit coupling or phonons, as the bare bands' conductivity masses, averaged over each edge's carriers at 300 K", "program": "The DFT code and BoltzTraP2 26.3.1"}, "notes": ["A carrier's mass is the harmonic mean over directions.", "The distance to the next band is the least at one k-point, among the states within 0.1 eV of the edge.", "The moments are held in their order, which a real crystal may have lost at 300 K. Another order, even of nearly the same energy, can halve or double a heavy mass.", "Values are capped at 50 mₑ. A heavier mass is only rough, and the interpolation's noise can make it far too light.", "The remaining notes are on the crystal's structure and ground state.", "r²SCAN can choose the wrong magnetic order, or give one to a crystal that really has none."], "caution": "Some of these results are doubtful; see the notes after them.", "values": {"electron_mass_mₑ": "over 50", "electron_masses_by_direction_mₑ": {"at 2° from [1−10]": 30, "at 24° from [110]": "over 50", "at 16° from c": "over 50"}, "electron_density_of_states_mass_mₑ": 20, "effective_density_of_conduction_states_at_300_K_per_cm3": 2.3e+21, "distance_to_the_next_conduction_band_of_its_spin_eV": 0.31, "hole_mass_mₑ": 35, "hole_masses_by_direction_mₑ": {"at 5° from [1−10]": 14, "at 16° from [110]": "over 50", "at 16° from the normal to the ab plane": "over 50"}, "hole_density_of_states_mass_mₑ": 22, "effective_density_of_valence_states_at_300_K_per_cm3": 2.5e+21, "distance_to_the_next_valence_band_of_its_spin_eV": 0.07}, "structure": {"cell": {"a": 4.711, "b": 5.453, "c": 5.84, "alpha": 85.18, "beta": 61.02, "gamma": 86.07}, "sites": [["Rb", "1a", 0, 0, 0], ["Cu", "1a", 0.4171, 0.4602, 0.3795], ["H", "1a", 0.7199, 0.5545, 0.636], ["F", "1a", 0.0015, 0.4285, 0.6283], ["F", "1a", 0.3227, 0.7502, 0.2752], ["F", "1a", 0.3827, 0.2891, 0.1309], ["F", "1a", 0.5174, 0.183, 0.5053], ["F", "1a", 0.5225, 0.6392, 0.6479], ["F", "1a", 0.8295, 0.502, 0.1603]], "relaxed_in": "r²SCAN", "starting_structure": "a calculated one from the Alexandria database"}, "ground_state": {"method": "r²SCAN", "program": "dft", "energy_above_hull_meV_per_atom": 39, "magnetic_order": "antiferromagnetic"}, "notes_on_the_results": {"notes": ["Electrons: 30.0 mₑ at 2° from [1−10], 76 at 24° from [110] and 420 at 16° from c, with a harmonic mean of 61. Their density-of-states mass, with all bands and valleys, is 20.3 mₑ. At the edge's own wavevector, the next band of its spin lies 0.41 eV higher. Among the states within 0.1 eV of the edge, that vertical distance falls to about 0.31 eV.", "Holes: 14.3 mₑ at 5° from [1−10], 83 at 16° from [110] and 330 at 16° from the normal to the ab plane, with a harmonic mean of 35.3. Their density-of-states mass, with all bands and valleys, is 21.5 mₑ. At the edge's own wavevector, the next band of its spin lies 0.15 eV lower. Among the states within 0.1 eV of the edge, that vertical distance falls to about 0.07 eV.", "The gap of these bands, 1.30 eV, is well under HSE06's, 3.09, but HSE06 can overstate the gaps of such compounds, so either may be the nearer.", "The magnetic cell is twice as large as the crystal's primitive cell. That folds the bands, so the next band can be the same one, brought from another wavevector.", "The remaining notes are on the crystal's structure and ground state.", "The crystal's relaxation moved far from the starting structure.", "Without a U, the gap in r²SCAN of a compound with moments on an open d shell can be several times too narrow."], "on_the_method": {"known_error": "We have no test on magnets or on bands as narrow as its electrons' and holes', whose masses depend strongly on the functional, and whose real carriers often hop as small polarons."}}, "run_times": {"this_property": ["r²SCAN single point with band energies, 4 runs (18 atoms, 168 k-points, spin-polarised): from 43 s (bands at 106 k-points) to 96 s (bands at 320 k-points) on 16 vCPUs (Intel Xeon), summing to 4.7 min.", "BoltzTraP2, band interpolation and Boltzmann transport (18 atoms, 20 bands, 133 irreducible k-points): 7 s on 4 vCPUs (Intel Xeon).", "Together these used 75 vCPU-minutes."]}}